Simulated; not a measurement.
{"formula": "SnSb2O3Br2", "space_group": "P2_1/m", "property": "Mössbauer parameters", "of": {"nucleus": "121Sb"}, "method": {"name": "r²SCAN+rVV10", "program": "dft", "known_error": "In our tests its isomer shifts missed 16 measured ones by 0.5 mm/s on average, and its quadrupole couplings missed 83 measured ones of various elements, three of them Sb's, by 10% in the median."}, "notes": ["The parameters are for atoms at rest. Velocities are for the γ ray of 37.13 keV. The coupling is eQVzz, for the ground level's tabulated quadrupole moment Q of −543 mb (Stone, IAEA, INDC(NDS)-0833, 2021).", "The isomer shift is against InSb, from the density at the nucleus by a straight line that is fitted to the measured shifts of 16 sites. In our tests that line put InSb itself at +0.47 mm/s, and not at zero. How well it ranks similar crystals hasn't been tested.", "Spin–orbit coupling is left out, which can move the gradients at and beside Sn and Sb. In our tests it moved some heavy elements' by next to nothing, and Bi's in Bi₂Se₃ by over half.", "The remaining notes are on the crystal's structure and ground state.", "The gap in r²SCAN+rVV10 is typically 20 to 30% too narrow, by our tests."], "structure": {"cell": {"a": 6.336, "b": 7.781, "c": 8.226, "beta": 108.36}, "sites": [["Sn", "2e", 0.0937, 0.25, 0.0656], ["Sb", "4f", 0.3842, 0.0278, 0.7954], ["O", "2e", 0.532, 0.25, 0.8209], ["O", "4f", 0.3244, 0.0615, 0.0257], ["Br", "2e", 0.3626, 0.25, 0.4035], ["Br", "2e", 0.9736, 0.25, 0.6861]], "relaxed_in": "r²SCAN+rVV10", "starting_structure": "a calculated one from the Open Quantum Materials Database"}, "values": {"sites": {"Sb": {"isomer_shift_mm_per_s": -4.35, "quadrupole_coupling_mm_per_s": 17.21, "Vzz_1e21_V_per_m2": -39.3, "asymmetry": 0.33, "Vzz_axis": "at 37° to its shortest bond (to O)"}}}, "ground_state": {"method": "r²SCAN+rVV10", "program": "dft", "energy_above_hull_meV_per_atom": 77, "magnetic_order": "none"}, "notes_on_the_results": {"notes": ["By Löwdin's projections, Sb's valence shell holds 1.74 s and 1.91 p electrons, of which the p orbital along the axis of Vzz holds 0.83 electrons, and the two across it 0.54 each on average. These counts move charge from anions to cations, so they compare only between sites with like neighbours, and to about 0.03 electron. In our tests such counts followed large changes of a gradient, but not always those of about 10%. In a few test crystals an s electron was worth about −19 mm/s of shift, and a p electron +1.", "The remaining notes are on the crystal's structure and ground state.", "The crystal's relaxation began in space group P-1 with 16 atoms in the primitive cell, and ended within 0.03 Å of the higher symmetry of space group P2_1/m."]}, "run_times": {"this_property": ["r²SCAN+rVV10 single point with electric field gradients (16 atoms, 120 k-points): 14 s on 16 vCPUs (AMD EPYC).", "r²SCAN+rVV10 single point (16 atoms, 120 k-points): 18 s on 16 vCPUs (AMD EPYC).", "Together these used 8.5 vCPU-minutes."]}}